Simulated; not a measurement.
{"formula": "AgCuZnF6", "space_group": "C2/c", "property": "magnetic ordering temperature, exchange couplings and magnons", "method": {"name": "r²SCAN+U (U = 3 eV on Cu) fit to collinear orders' energies, with a classical Monte Carlo", "program": "The DFT code and UppASD 6.0.2", "known_error": "Our tests had too few crystals with such spins to give its error."}, "notes": ["The couplings are from the energies of collinear orders, with the relaxed crystal held. 22 runs were made, in cells of up to 72 atoms. The k-meshes have 27 to 48 points.", "The Curie–Weiss temperature is much rougher than an ordering temperature, and can have the wrong sign where couplings compete.", "With the same couplings, quantum spins S would have mean-field and Curie–Weiss temperatures (S + 1)/S times as large as these classical ones.", "With a U the couplings and magnons may still be too strong. Classical spins order too low, which can hide that in the temperature.", "The remaining notes are on the crystal's structure and ground state.", "r²SCAN+U can choose the wrong magnetic order, or give one to a crystal that really has none.", "Where Cu is beyond divalent, the gap and the moments can be false: r²SCAN with a U gave both to LaCuO₃, whose films are paramagnetic metals (Wang et al., arXiv:2504.07369, 2025).", "With a U, an order of the d orbitals can distort a crystal far more than it really does."], "caution": "The crystal's structure or ground state is in some doubt; see the notes after the results.", "values": {"neel_temperature_K": null}, "structure": {"cell": {"a": 5.387, "b": 8.956, "c": 9.502, "beta": 93.56}, "sites": [["Ag", "4a", 0, 0, 0], ["Cu", "4e", 0, 0.3456, 0.25], ["Zn", "4e", 0, 0.6842, 0.25], ["F", "8f", 0.1505, 0.4927, 0.8618], ["F", "8f", 0.1647, 0.1571, 0.8751], ["F", "8f", 0.1877, 0.197, 0.3531]], "relaxed_in": "r²SCAN+U (U = 3 eV on Cu)", "starting_structure": "a calculated one from the Alexandria database"}, "ground_state": {"method": "r²SCAN+U", "program": "dft", "energy_above_hull_meV_per_atom": 29, "magnetic_order": "antiferromagnetic"}, "notes_on_the_results": {"notes": ["Without a U, this fit gave KCuF₃ five times its measured temperature, so with spins on Cu none of the figures below is given as a value.", "They are fitted to E = −Σ J e·e over pairs of unit vectors, so a positive J favours parallel spins. There are 16 couplings, out to 5.4 Å, which take in those of longer bonds. Of the couplings, 11 are too small to tell from none, and taken as none. The fit misses the energies by 0.43 meV per spin, where those energies span 19 meV per spin. With only 7 of the couplings it misses by 0.47, so the others may be standing in for something else, and the results are rough. The spins are Ag 1.0 and Cu 1.0 μB, by the orders' net moments. Divalent silver is like divalent copper, for which KCuF₃ came out over four times too warm, and it has hardly been tested here.", "The chief couplings in meV, each with the first atom's number of such neighbours and how their spins lie: Ag–Cu −3.76 (2 at 3.74 Å, opposed), +5.78 (2 at 3.95 Å, parallel); Ag–Ag −0.77 (1 at 5.23 Å, opposed).", "All of one atom's couplings add up to: Ag +19.9, Cu +19.1 meV. In such a sum each counts as positive where it favours this order. In the model, parallel spins lie 7.9 meV per spin above this order, with the structure held.", "In the model this order is stable against every small turn, so no spiral, canting or other order lies lower.", "In a classical Monte Carlo (UppASD) it orders at 41 K, against 75 K in mean field. The Curie–Weiss temperature is +14 K.", "Magnons, by UppASD's linear spin-wave theory without anisotropy: their band is 62 meV wide, and long waves travel at 11 km/s in the fastest direction and 2.3 in the slowest.", "The remaining notes are on the crystal's structure and ground state.", "The crystal's relaxation began in space group P-31c with 18 atoms in the primitive cell, and didn't keep that symmetry.", "The crystal has moments on Ag, which has no U, and in our tests on such compounds the gap in r²SCAN+U was typically a third of HSE06's."]}, "run_times": {"this_property": ["r²SCAN+U single point, 22 runs (spin-polarised): from 32 s (36 atoms, 48 k-points) to 1.8 min (72 atoms, 3×3×3 k-mesh) on 16 vCPUs (AMD EPYC), summing to 21 min.", "UppASD, classical Heisenberg Monte Carlo temperature scan with the model's ground state and spin waves (8 spins and 18 couplings per cell, supercells of some thousands of spins): 32 s on 16 vCPUs (AMD EPYC).", "Together these used 5.8 vCPU-hours."]}}